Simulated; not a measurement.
{"formula": "RuOF2", "space_group": "P2_1/c", "property": "magnetic ground state among collinear orders", "method": {"name": "r²SCAN", "program": "dft", "known_error": "On insulators without a U in our tests, it told rightly whether a magnet has a net moment or is an antiferromagnet in 124 of 135, missed measured ordered moments by 0.4 μB on average, and gave an order to 9 of 22 that really have none. Its competing phases and elements may have used any of our builds. Put on one zero, their energies agreed within 0.13 meV per atom in nine of ten, but about one magnetic run in fifty ended in another state."}, "notes": ["The moments are spins alone, and a site's is that within a sphere whose radius is about 0.4 of its atom's shortest bond. That holds only a third to three quarters of a 4d or 5d ion's spin.", "A label such as F1 counts that element's sites, in the structure's order."], "caution": "Some of these results are doubtful; see the notes after them.", "structure": {"cell": {"a": 5.285, "b": 4.674, "c": 9.688, "beta": 120.58}, "sites": [["Ru", "4e", 0.1532, 0.0146, 0.394], ["O", "4e", 0.1467, 0.2164, 0.7599], ["F", "4e", 0.1514, 0.7183, 0.0752], ["F", "4e", 0.4875, 0.7115, 0.9123]], "relaxed_in": "r²SCAN", "starting_structure": "a calculated one from the Alexandria database"}, "values": {"magnetic_order": "antiferromagnetic", "kind_of_order_is_decided_in_this_method": true, "net_moment_μB_per_formula_unit": 0.0, "site_moments_μB": {"Ru": [0.69, -0.69], "O": [0.2, -0.2], "F1": [0.03, -0.03]}, "list_of_orders": [{"order": "spins opposed in all of the Ru–Ru pairs at 3.17 Å, none at 3.39 Å and none at 6.40 Å", "energy_meV_per_magnetic_atom": -11.3}, {"order": "spins opposed in half of the Ru–Ru pairs at 3.17 Å, none at 3.39 Å and all at 6.40 Å", "energy_meV_per_magnetic_atom": -7.6}, {"order": "spins opposed in half of the Ru–Ru pairs at 3.17 Å, none at 3.39 Å and none at 6.40 Å", "energy_meV_per_magnetic_atom": -6.8}, {"order": "parallel spins (0.7 μB on only 3/4 of the Ru)", "energy_meV_per_magnetic_atom": -6.5}, {"order": "parallel spins", "energy_meV_per_magnetic_atom": 0}, {"order": "the ground state's order (spins opposed in half of the Ru–Ru pairs at 3.17 Å, all at 3.39 Å and none at 6.40 Å)", "energy_meV_per_magnetic_atom": 15.0}]}, "ground_state": {"method": "r²SCAN", "program": "dft", "energy_above_hull_meV_per_atom": 55}, "notes_on_the_results": {"notes": ["By their coarse meshes of k-points, the list's energies can be several meV off.", "The crystal's relaxation began in space group Pnna with 16 atoms in the primitive cell, and didn't keep that symmetry.", "Another structure of this formula, one from OQMD in space group Immm, lies 34 meV per atom below the crystal.", "Spins are parallel out to 3.16 Å, and opposed in all of the Ru–Ru pairs at 3.20 Å and in all at 3.36 Å. The spins form (100) layers 1.4 to 3.2 Å apart, two up and two down.", "This is the lowest state found from 19 collinear starts. The list's distances and energies, per Ru, are from rougher runs with fewer k-points, on the structure relaxed from parallel spins. With the two compared states relaxed and with the full k-points, this state lies 33 meV per Ru below parallel spins. The order that is lowest in the list ends 31 meV per Ru above this one. The list leaves out further states, from +39 up. In the list, the states at −7.6, −6.8, −6.5 and 0 are metals.", "This order ends lower than in the list, after a relaxation that strains the crystal by up to 2.6% and shifts atoms by up to 0.19 Å.", "Without a U, the gap in r²SCAN of a compound with moments on an open d shell can be several times too narrow.", "The ground state leaves out spin–orbit coupling, which is strong on Ru, and can change or remove the moments, and with them the order and any gap."]}}